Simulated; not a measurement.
{"formula": "MnCo2NiGa4", "space_group": "R-3m", "property": "magnetic moments under pressure", "method": {"name": "r²SCAN, from cells of slightly less and more volume with the shape and atoms relaxed, at 0 K", "program": "dft", "known_error": "In our tests of r²SCAN on three strongly magnetic metals, the net moment's fall with pressure was within 12% of the measured one in two of them, but three times too small in YFe₂, and in 29 crystals whose d ln m/d ln V was 1 or more, another meta-GGA found no magnetic order in half, and typically differed by a factor of two in the rest."}, "notes": ["The remaining notes are on the crystal's structure and ground state.", "r²SCAN puts the magnetic metals Cr, Fe and Co too low in energy beside many of their compounds, so one that has been made can seem unstable, most of all where that element is among its competing phases.", "A non-collinear magnetic order, of which none was calculated, may be lower.", "r²SCAN can give a metal moments that are too large, or that the real one lacks, and can choose the wrong order."], "values": {"log_moment_slope_with_log_volume": 0.72, "hydrostatic_bulk_modulus_GPa": 157}, "structure": {"cell": {"a": 4.11, "c": 20.354}, "sites": [["Mn", "3a", 0, 0, 0], ["Co", "6c", 0, 0, 0.2516], ["Ni", "3b", 0, 0, 0.5], ["Ga", "6c", 0, 0, 0.1282], ["Ga", "6c", 0, 0, 0.3792]], "relaxed_in": "r²SCAN", "starting_structure": "a calculated one from the Alexandria database"}, "ground_state": {"method": "r²SCAN", "program": "dft", "energy_above_hull_meV_per_atom": 102, "magnetic_order": "ferromagnetic"}, "notes_on_the_results": {"notes": ["With 2% less and more volume (steps of 0.02 in ln V), and the shape and atoms relaxed, in the same magnetic order, the pressure changes by +3.27 and −2.99 GPa, which is a bulk modulus of 157 GPa. Each 1% of volume changes a by 0.32% and c by 0.37%.", "The integral of the spin density's size, which is 0.82 μB per atom, changes by −1.51% when squeezed and by +1.36% when stretched, so d ln m/d ln V is 0.72. The net moment changes by −0.059 and +0.045 μB per formula unit."]}, "run_times": {"this_property": ["r²SCAN relaxation in a fixed cell, 7 runs (8 atoms, 864 k-points, spin-polarised): from 12 s (2 steps) to 24 s (3 steps) on 16 vCPUs (Intel Xeon), summing to 2.1 min."]}}